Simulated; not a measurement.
{"series": "Ions by the loss of Br from ZrBrX, in the gas", "what_changes": "the ligand X", "about": "These values are gathered from the members' own records, and the series may have further members that aren't given here. A pair of members is compared in the methods that have both. The methods disagree on it if two put it in opposite orders, each by more than any stated margin, and it's otherwise too close to tell if one is within that margin. Signs are counted likewise. A percentage is null where the mean size is within the margin. Agreement between methods doesn't show that they're right.", "quantities": [{"quantity": "the threshold at 0 K of dissociative attachment, with the electron on what is lost, in eV", "methods_and_checks": ["A threshold is the least energy that an electron has to bring for the parts at rest, with no barrier or resonance calculated, and a negative one means that the step gives out energy. Single points in PySCF, in a triple-zeta basis with diffuse functions (quadruple zeta for CCSD(T)), on ωB97X-D3(BJ) structures, with a shared spin–orbit shift and, unless the value is vertical, zero-point energy. A member may never have been made. Each ion has the lowest form that any start reached. Other isomers weren't searched for, and may lie lower. Thresholds of attachment aren't checked against measurements."], "members": [{"member": "e⁻ + ZrCpBr → ZrCp + Br⁻ (X = Cp)", "note": "The doublet of ZrCp lies too close to its quartet to be sure of its spin.", "ωB97M-V": 1.7, "PBE0-D3(BJ)": 1.6, "r²SCAN-D4": 1.61, "B2GP-PLYP-D3(BJ)": 1.91, "CCSD(T)": 1.77}, {"member": "e⁻ + ZrClBr → ZrCl + Br⁻ (X = Cl)", "note": "The doublet of ZrCl lies too close to its quartet to be sure of its spin.", "ωB97M-V": 1.39, "PBE0-D3(BJ)": 1.36, "r²SCAN-D4": 1.33, "B2GP-PLYP-D3(BJ)": 1.59, "CCSD(T)": 1.52}, {"member": "e⁻ + ZrBr2 → ZrBr + Br⁻ (X = Br)", "note": "The doublet of ZrBr lies too close to its quartet to be sure of its spin.", "ωB97M-V": 1.38, "PBE0-D3(BJ)": 1.35, "r²SCAN-D4": 1.32, "B2GP-PLYP-D3(BJ)": 1.57, "CCSD(T)": 1.52}], "agreement": {"margin": 0.05, "all methods": {"on_each_member's_sign": {"agree": 3, "disagree": 0}, "on_each_pair's_order": {"agree": 2, "disagree": 0, "too_close_to_tell": 1}}, "PBE0-D3(BJ) against ωB97M-V": {"on_each_member's_sign": {"agree": 3, "disagree": 0}, "on_each_pair's_order": {"agree": 2, "disagree": 0, "too_close_to_tell": 1}, "mean_difference": -0.0533, "mean_absolute_difference_as_percent_of_the_mean_size": 3.6, "mean_absolute_difference_in_changes_between_members_as_percent_of_their_mean_size": 21.9}, "r²SCAN-D4 against ωB97M-V": {"on_each_member's_sign": {"agree": 3, "disagree": 0}, "on_each_pair's_order": {"agree": 2, "disagree": 0, "too_close_to_tell": 1}, "mean_difference": -0.07, "mean_absolute_difference_as_percent_of_the_mean_size": 4.7, "mean_absolute_difference_in_changes_between_members_as_percent_of_their_mean_size": 9.4}, "B2GP-PLYP-D3(BJ) against ωB97M-V": {"on_each_member's_sign": {"agree": 3, "disagree": 0}, "on_each_pair's_order": {"agree": 2, "disagree": 0, "too_close_to_tell": 1}, "mean_difference": 0.2, "mean_absolute_difference_as_percent_of_the_mean_size": 13.4, "mean_absolute_difference_in_changes_between_members_as_percent_of_their_mean_size": 6.2}, "CCSD(T) against ωB97M-V": {"on_each_member's_sign": {"agree": 3, "disagree": 0}, "on_each_pair's_order": {"agree": 2, "disagree": 0, "too_close_to_tell": 1}, "mean_difference": 0.113, "mean_absolute_difference_as_percent_of_the_mean_size": 7.6, "mean_absolute_difference_in_changes_between_members_as_percent_of_their_mean_size": 21.9}}}, {"quantity": "the threshold at 0 K of dissociative ionisation, in eV", "methods_and_checks": ["A threshold is the least energy that an electron has to bring for the parts at rest, with no barrier or resonance calculated, and a negative one means that the step gives out energy. Single points in PySCF, in a triple-zeta basis with diffuse functions (quadruple zeta for CCSD(T)), on ωB97X-D3(BJ) structures, with a shared spin–orbit shift and, unless the value is vertical, zero-point energy. A member may never have been made. Each ion has the lowest form that any start reached. Other isomers weren't searched for, and may lie lower. The check that follows covers only the members that are marked as within it. On 16 measured thresholds of dissociative ionisation (of halomethanes, three hydrides and three carbonyls), ωB97M-V is off by a mean of 0.25 eV (2.1%), which passes the limit of 3% that was set beforehand, as do its trends."], "members": [{"member": "e⁻ + ZrCpBr → ZrCp⁺ + Br + 2 e⁻ (X = Cp)", "ωB97M-V": 10.27, "PBE0-D3(BJ)": 10.34, "r²SCAN-D4": 10.43, "B2GP-PLYP-D3(BJ)": 10.47, "CCSD(T)": 10.47}, {"member": "e⁻ + ZrClBr → ZrCl⁺ + Br + 2 e⁻ (X = Cl)", "ωB97M-V": 11.14, "PBE0-D3(BJ)": 11.25, "r²SCAN-D4": 11.32, "B2GP-PLYP-D3(BJ)": 11.29, "CCSD(T)": 11.26}, {"member": "e⁻ + ZrBr2 → ZrBr⁺ + Br + 2 e⁻ (X = Br)", "ωB97M-V": 11.11, "PBE0-D3(BJ)": 11.19, "r²SCAN-D4": 11.26, "B2GP-PLYP-D3(BJ)": 11.23, "CCSD(T)": 11.23}], "agreement": {"margin": 0.05, "all methods": {"on_each_member's_sign": {"agree": 3, "disagree": 0}, "on_each_pair's_order": {"agree": 2, "disagree": 0, "too_close_to_tell": 1}}, "PBE0-D3(BJ) against ωB97M-V": {"on_each_member's_sign": {"agree": 3, "disagree": 0}, "on_each_pair's_order": {"agree": 2, "disagree": 0, "too_close_to_tell": 1}, "mean_difference": 0.0867, "mean_absolute_difference_as_percent_of_the_mean_size": 0.8, "mean_absolute_difference_in_changes_between_members_as_percent_of_their_mean_size": 4.6}, "r²SCAN-D4 against ωB97M-V": {"on_each_member's_sign": {"agree": 3, "disagree": 0}, "on_each_pair's_order": {"agree": 2, "disagree": 0, "too_close_to_tell": 1}, "mean_difference": 0.163, "mean_absolute_difference_as_percent_of_the_mean_size": 1.5, "mean_absolute_difference_in_changes_between_members_as_percent_of_their_mean_size": 3.4}, "B2GP-PLYP-D3(BJ) against ωB97M-V": {"on_each_member's_sign": {"agree": 3, "disagree": 0}, "on_each_pair's_order": {"agree": 2, "disagree": 0, "too_close_to_tell": 1}, "mean_difference": 0.157, "mean_absolute_difference_as_percent_of_the_mean_size": 1.4, "mean_absolute_difference_in_changes_between_members_as_percent_of_their_mean_size": 9.2}, "CCSD(T) against ωB97M-V": {"on_each_member's_sign": {"agree": 3, "disagree": 0}, "on_each_pair's_order": {"agree": 2, "disagree": 0, "too_close_to_tell": 1}, "mean_difference": 0.147, "mean_absolute_difference_as_percent_of_the_mean_size": 1.4, "mean_absolute_difference_in_changes_between_members_as_percent_of_their_mean_size": 9.2}}}, {"quantity": "the threshold at 0 K of dissociative attachment, with the electron on what remains, in eV", "methods_and_checks": ["A threshold is the least energy that an electron has to bring for the parts at rest, with no barrier or resonance calculated, and a negative one means that the step gives out energy. Single points in PySCF, in a triple-zeta basis with diffuse functions (quadruple zeta for CCSD(T)), on ωB97X-D3(BJ) structures, with a shared spin–orbit shift and, unless the value is vertical, zero-point energy. A member may never have been made. Each ion has the lowest form that any start reached. Other isomers weren't searched for, and may lie lower. Thresholds of attachment aren't checked against measurements."], "members": [{"member": "e⁻ + ZrCpBr → ZrCp⁻ + Br (X = Cp)", "note": "In ωB97M-V, ZrCp⁻ is a mixture of spins (⟨S²⟩ is 2.20, against 2.00 for a pure triplet), and no energy is corrected for that.", "ωB97M-V": 4.28, "PBE0-D3(BJ)": 4.25, "r²SCAN-D4": 4.29, "B2GP-PLYP-D3(BJ)": 4.47, "CCSD(T)": 4.15}, {"member": "e⁻ + ZrClBr → ZrCl⁻ + Br (X = Cl)", "note": "In the reference determinant of B2GP-PLYP-D3(BJ), ZrCl⁻ is a mixture of spins (⟨S²⟩ is 2.22, against 2.00 for a pure triplet), which makes B2GP-PLYP-D3(BJ) less sure.", "ωB97M-V": 3.49, "PBE0-D3(BJ)": 3.68, "r²SCAN-D4": 3.75, "B2GP-PLYP-D3(BJ)": 3.75, "CCSD(T)": 3.49}, {"member": "e⁻ + ZrBr2 → ZrBr⁻ + Br (X = Br)", "note": "In the reference determinant of B2GP-PLYP-D3(BJ), ZrBr⁻ is a mixture of spins (⟨S²⟩ is 2.22, against 2.00 for a pure triplet), which makes B2GP-PLYP-D3(BJ) less sure.", "ωB97M-V": 3.43, "PBE0-D3(BJ)": 3.63, "r²SCAN-D4": 3.71, "B2GP-PLYP-D3(BJ)": 3.68, "CCSD(T)": 3.43}], "agreement": {"margin": 0.05, "all methods": {"on_each_member's_sign": {"agree": 3, "disagree": 0}, "on_each_pair's_order": {"agree": 2, "disagree": 0, "too_close_to_tell": 1}}, "PBE0-D3(BJ) against ωB97M-V": {"on_each_member's_sign": {"agree": 3, "disagree": 0}, "on_each_pair's_order": {"agree": 2, "disagree": 0, "too_close_to_tell": 1}, "mean_difference": 0.12, "mean_absolute_difference_as_percent_of_the_mean_size": 3.7, "mean_absolute_difference_in_changes_between_members_as_percent_of_their_mean_size": 27.1}, "r²SCAN-D4 against ωB97M-V": {"on_each_member's_sign": {"agree": 3, "disagree": 0}, "on_each_pair's_order": {"agree": 2, "disagree": 0, "too_close_to_tell": 1}, "mean_difference": 0.183, "mean_absolute_difference_as_percent_of_the_mean_size": 4.9, "mean_absolute_difference_in_changes_between_members_as_percent_of_their_mean_size": 31.8}, "B2GP-PLYP-D3(BJ) against ωB97M-V": {"on_each_member's_sign": {"agree": 3, "disagree": 0}, "on_each_pair's_order": {"agree": 3, "disagree": 0}, "mean_difference": 0.233, "mean_absolute_difference_as_percent_of_the_mean_size": 6.2, "mean_absolute_difference_in_changes_between_members_as_percent_of_their_mean_size": 8.2}, "CCSD(T) against ωB97M-V": {"on_each_member's_sign": {"agree": 3, "disagree": 0}, "on_each_pair's_order": {"agree": 3, "disagree": 0}, "mean_difference": -0.0433, "mean_absolute_difference_as_percent_of_the_mean_size": 1.2, "mean_absolute_difference_in_changes_between_members_as_percent_of_their_mean_size": 15.3}}}]}